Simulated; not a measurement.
{"formula": "V3Te4", "space_group": "C2/m", "property": "vacancy", "of": {"defect": "Te vacancy", "site": ["Te", "4i", 0.1134, 0, 0.4518], "charge": 0}, "method": {"name": "r²SCAN supercell, relaxed in a fixed cell", "program": "dft", "known_error": "In 25 pure metals the vacancy's energy was 0.3 eV from the measured one on average and up to 1.1 eV off; no alloy or metallic compound was checked, and of magnetic compounds only two oxides, whose O vacancies were 0.3 and 0.9 eV too high."}, "notes": ["It is in a ferromagnetic supercell of 56 atoms that repeats every 10.6 Å.", "In the compound the chemical potential of Te is at most its element's, and wherever it is lower, the vacancy costs less by as much.", "An element's sites are numbered in the order in which the structure lists them.", "The values leave out spin–orbit coupling.", "The remaining notes are on the crystal's structure and ground state.", "r²SCAN can give a metal moments that are too large, or that the real one lacks, and can choose the wrong order.", "r²SCAN's large moments on V made several metals' volumes over 5% too large in our tests."], "caution": "The crystal's structure or ground state is in some doubt; see the notes after the results.", "structure": {"cell": {"a": 14.035, "b": 3.998, "c": 6.931, "beta": 118.02}, "sites": [["V", "2a", 0, 0, 0], ["V", "4i", 0.2571, 0, 0.2873], ["Te", "4i", 0.1134, 0, 0.4518], ["Te", "4i", 0.3647, 0, 0.0253]], "relaxed_in": "r²SCAN", "starting_structure": "a measured one from the Crystallography Open Database"}, "values": {"formation_energy_with_its_atom_put_in_its_element_eV": 2.51, "the_same_with_no_atom_moved_eV": 2.79, "element_as": "trigonal Te (space group P3_121)", "change_of_net_moment_muB": 1.9}, "ground_state": {"method": "r²SCAN", "program": "dft", "energy_above_hull_meV_per_atom": 0, "magnetic_order": "ferromagnetic", "kind_of_order_is_decided_in_this_method": false}, "notes_on_the_results": {"notes": ["Of the sites that DFT relaxed, the cheapest is Te1.", "Relaxing moves the nearest atoms: 4 V by 0.19 Å outwards on average.", "A learned potential (PET-OMat) gave DFT its first guesses, and found no other low minimum by pushing the atoms around this vacancy. Also relaxed: Te2, 0.12 eV higher (its largest move is V's 0.29 Å).", "The remaining notes are on the crystal's structure and ground state.", "Its volume ends 10% larger and its cell's b ends 8% longer than in the measured structure from which it began, which is beyond the usual error.", "Learned potentials relaxed some other structures of this formula and put them higher, and DFT didn't calculate them, so one may still be lower.", "The magnetic order is undecided, since the lowest states are too close to rank with confidence."]}, "run_times": {"this_property": ["The learned potential PET-OMat, relaxations of a supercell with a vacancy (55 atoms, 2 defect positions): 38 s on 16 vCPUs (AMD EPYC).", "r²SCAN relaxation in a fixed cell, 3 runs (18 k-points, spin-polarised, 5 steps): from 2.8 min to 3.3 min (both of those: 55 atoms) on 16 vCPUs (AMD EPYC), summing to 9.1 min.", "r²SCAN single point, 6 runs (spin-polarised): from 72 s (7 atoms, 1,080 k-points) to 9.3 min (55 atoms, 135 k-points) on 16 vCPUs (AMD EPYC), summing to 28 min.", "r²SCAN single point (7 atoms, 144 k-points, spin-polarised): 21 s on 4 vCPUs (AMD EPYC).", "Together these used 10 vCPU-hours.", "Its runs, timed or not, include those on the perfect crystal, but not any shared ones behind its element's energy."]}}